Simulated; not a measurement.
{"formula": "Ni2P2O7", "space_group": "C2/m", "property": "phonon spectrum", "method": {"name": "harmonic phonons by finite displacements in r²SCAN+U", "program": "Our DFT code for the forces and phonopy 4.13 for the interpolation, with our own scripts for the force constants and sums", "known_error": "In our tests of r²SCAN, 11 of 136 crystals with a measured structure had an imaginary mode, and in 7 crystals whose lowest mode was at 20i to 73i cm⁻¹, VASP's lay within 9 cm⁻¹ of it."}, "notes": ["The force constants are from frozen waves at 9 distinct wavevectors, on a superlattice that is at least 12 Å across.", "The LO–TO splitting is from Born charges and ε∞ found by perturbation theory in our DFT code with PBEsol+U, on the crystal as relaxed in PBEsol+U, with a U of 6.2 eV on Ni, so the longitudinal modes and the highest frequency are less sure than the rest.", "The optical frequencies at Γ are without the shift of the longitudinal modes.", "The zone's boundary is listed only where a wave doubles the cell.", "The dispersion's lines are in the reciprocal axes of the conventional cell, and run from Γ up to the wave that doubles the primitive cell. A point with * is interpolated, which is least sure for the lowest branches, and can make a real mode imaginary. At ζ = 0 the longitudinal modes have their shift for that direction.", "A negative frequency is an imaginary one.", "Wavevectors q are in the reciprocal axes of the conventional cell. After ≡ comes the shortest equivalent one.", "The remaining notes are on the crystal's structure and ground state.", "A real form can lie above another if it is made at high pressure or temperature. DFT can also misrank two forms, as r²SCAN puts rutile above anatase, and hcp Co above bcc.", "In our tests on oxides of divalent Mn or Ni, the gap in r²SCAN with a U was mostly too narrow, by up to 1.8 eV.", "r²SCAN+U can choose the wrong magnetic order, or give one to a crystal that really has none."], "caution": "Some of these results are doubtful; see the notes after them.", "structure": {"cell": {"a": 6.434, "b": 8.254, "c": 4.472, "beta": 102.87}, "sites": [["Ni", "4g", 0, 0.3135, 0], ["P", "4i", 0.2206, 0, 0.4079], ["O", "2c", 0, 0, 0.5], ["O", "4i", 0.3796, 0, 0.7171], ["O", "8j", 0.2298, 0.154, 0.2234]], "relaxed_in": "r²SCAN+U (U = 2.4 eV on Ni)", "starting_structure": "a calculated one from the Materials Project"}, "values": {"has_imaginary_modes": true, "most_imaginary_frequency_cm-1": -22, "most_imaginary_at": "q = (1, 0, 1/2) ≡ (0, 1, 1/2)", "highest_frequency_cm-1": 1253, "optical_frequencies_at_gamma_cm-1": [93, 128, 145, 173, 186, 214, 224, 229, 289, 304, 333, 370, 392, 407, 421, 422, 489, 511, 526, 528, 572, 583, 729, 942, 1044, 1060, 1060, 1083, 1102, 1166], "highest_longitudinal_frequency_at_gamma_cm-1": 1253, "frequencies_at_zone_boundary_cm-1": {"q = (1, 0, 1/2) ≡ (0, 1, 1/2)": [-22, 113, 123, 128, 154, 161, 181, 183, 191, 198, 238, 289, 301, 340, 365, 369, 406, 408, 428, 452, 519, 526, 559, 566, 592, 736, 951, 1033, 1076, 1087, 1099, 1135, 1174], "q = (1/2, 1/2, 1/2)": [43, 93, 134, 135, 152, 168, 184, 197, 225, 239, 254, 278, 281, 325, 340, 364, 409, 422, 425, 440, 520, 556, 571, 584, 593, 717, 946, 1034, 1066, 1083, 1103, 1155, 1185], "q = (0, 0, 1/2)": [59, 124, 125, 149, 151, 156, 173, 218, 227, 248, 268, 269, 277, 278, 352, 386, 397, 423, 431, 467, 518, 530, 558, 580, 582, 729, 968, 1025, 1063, 1073, 1084, 1149, 1231], "q = (1/2, 1/2, 0)": [73, 93, 103, 129, 146, 162, 194, 197, 213, 236, 257, 262, 274, 325, 352, 362, 419, 435, 448, 457, 516, 522, 573, 600, 605, 717, 959, 1038, 1063, 1084, 1112, 1115, 1219], "q = (1, 0, 0) ≡ (0, 1, 0)": [101, 110, 115, 124, 151, 169, 185, 207, 229, 243, 243, 252, 281, 310, 340, 400, 418, 429, 434, 468, 509, 519, 535, 555, 617, 738, 959, 1034, 1054, 1061, 1103, 1176, 1178]}, "dispersion_cm-1": {"(ζ, 0, 0)": {"ζ = 0": [0, 0, 0, 93, 128, 145, 186, 206, 214, 224, 229, 295, 304, 333, 370, 392, 407, 422, 431, 489, 517, 528, 572, 583, 621, 729, 968, 1044, 1060, 1083, 1093, 1102, 1236], "ζ = 1/2*": [67, 83, 117, 129, 137, 176, 176, 193, 216, 227, 240, 271, 296, 320, 352, 370, 423, 427, 455, 455, 515, 522, 569, 603, 606, 725, 967, 1038, 1056, 1074, 1096, 1138, 1218], "ζ = 1": [101, 110, 115, 124, 151, 169, 185, 207, 229, 243, 243, 252, 281, 310, 340, 400, 418, 429, 434, 468, 509, 519, 535, 555, 617, 738, 959, 1034, 1054, 1061, 1103, 1176, 1178]}, "(0, ζ, 0)": {"ζ = 0": [0, 0, 0, 103, 127, 145, 173, 186, 214, 224, 237, 289, 304, 366, 370, 392, 407, 421, 422, 494, 511, 526, 528, 572, 607, 729, 942, 1044, 1060, 1083, 1102, 1166, 1180], "ζ = 1/2*": [61, 94, 99, 120, 152, 153, 163, 196, 210, 220, 265, 272, 281, 342, 354, 396, 414, 423, 428, 482, 508, 523, 531, 563, 613, 735, 950, 1039, 1061, 1080, 1093, 1172, 1180], "ζ = 1": [101, 110, 115, 124, 151, 169, 185, 207, 229, 243, 243, 252, 281, 310, 340, 400, 418, 429, 434, 468, 509, 519, 535, 555, 617, 738, 959, 1034, 1054, 1061, 1103, 1176, 1178]}, "(0, 0, ζ)": {"ζ = 0": [0, 0, 0, 93, 132, 145, 183, 186, 214, 224, 229, 304, 333, 347, 370, 392, 407, 421, 422, 489, 518, 528, 531, 572, 583, 729, 945, 1044, 1060, 1083, 1102, 1142, 1221], "ζ = 1/4*": [68, 76, 94, 124, 145, 149, 176, 187, 212, 228, 251, 286, 306, 326, 369, 398, 405, 407, 424, 482, 518, 531, 545, 571, 585, 729, 955, 1035, 1067, 1073, 1094, 1146, 1224], "ζ = 1/2": [59, 124, 125, 149, 151, 156, 173, 218, 227, 248, 268, 269, 277, 278, 352, 386, 397, 423, 431, 467, 518, 530, 558, 580, 582, 729, 968, 1025, 1063, 1073, 1084, 1149, 1231]}}, "density_of_states": {"bin_width_cm-1": 100, "percent_of_modes": [6, 18, 15, 10, 12, 14, 2, 3, 0, 3, 11, 6, 1], "percent_imaginary": "<0.1"}, "mean_frequency_cm-1": null, "zero_point_energy_meV_per_atom": null, "vibrational_entropy_J_per_K_mol_atoms": null, "isochoric_heat_capacity_J_per_K_mol_atoms": null}, "ground_state": {"method": "r²SCAN+U", "program": "our DFT code", "energy_above_hull_meV_per_atom": 10, "magnetic_order": "antiferromagnetic"}, "notes_on_the_results": {"notes": ["There are imaginary modes at 1 of the 9 wavevectors that were calculated. The lowest calculated mode is 22i cm⁻¹ at q = (1, 0, 1/2) ≡ (0, 1, 1/2). It has 78% of its kinetic energy on O and 15% on Ni. O moves furthest. So the crystal would probably distort at 0 K, unless zero-point motion prevents it. Heat can make such a structure stable, which harmonic phonons can't show.", "The sums over the modes don't count as values, since they need every mode to be real. With every imaginary mode taken as a real one of the same size, the sums over the zone give a mean frequency of 491 cm⁻¹, a zero-point energy of 91.4 meV per atom, and at 298 K an entropy of 16.4 and a heat capacity of 16.3 J/(K·mol of atoms). The lowest gap in the spectrum runs from 494 to 507 cm⁻¹.", "The forces are those of its calculated antiferromagnetic order at 0 K.", "The remaining notes are on the crystal's structure and ground state.", "The crystal lies 10 meV per atom above another structure of this formula, a measured one (COD 1007247) in space group P2_1/c."]}, "run_times": {"this_property": ["Our DFT code, r²SCAN+U single point, 127 runs (spin-polarised): from 8 s (22 atoms, 64 k-points) to 90 s (88 atoms, 16 k-points) on 16 vCPUs, summing to 65 min.", "Our DFT code, PBEsol+U single point, 2 runs (22 atoms, spin-polarised): 9 s (40 k-points) and 22 s (180 k-points) on 4 vCPUs (AMD EPYC 9R45).", "Our DFT code, PBEsol+U relaxation (22 atoms, 40 k-points, spin-polarised, 5 steps): 26 s on 4 vCPUs (Intel Xeon 6975P-C).", "Our DFT code, PBEsol+U single point with band energies, 3 runs (22 atoms, 180 k-points, spin-polarised): from 53 s (bands at 54 k-points) to 82 s (bands at 102 k-points) on 4 vCPUs, summing to 3.4 min.", "Our DFT code, PBEsol+U DFPT permittivity and Born charges with their ground state (22 atoms, 40 k-points, 48-point k-mesh for the field's response in a reduced basis, spin-polarised): 2.7 min on 16 vCPUs (Intel Xeon 6975P-C).", "phonopy, phonon spectrum and thermal properties from given force constants (11 atoms): 6 s on 4 vCPUs (AMD EPYC).", "phonopy, phonon density of states from given force constants (11 atoms): 4 s on 4 vCPUs (AMD EPYC).", "phonopy, phonon dispersion from given force constants (11 atoms): 2 s on 4 vCPUs (AMD EPYC).", "Together these used 18 vCPU-hours."]}}